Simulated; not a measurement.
{"formula": "Li2TaO3", "space_group": "C2/m", "property": "infrared spectrum", "method": {"name": "r²SCAN, from the harmonic vibrations at Γ and the Born charges", "program": "dft", "known_error": "In our tests of r²SCAN on 200 measured infrared and Raman lines of 41 crystals, half of the frequencies were within 1.6% and nine in ten within 7%, soft ones worst, but no intensity was compared with a measurement."}, "notes": ["By symmetry, the optical modes are 7Ag + 8Bg, seen in Raman spectra alone; and 7Au + 11Bu, seen in infrared spectra alone.", "Only a few kinds of bond are examined in naming a mode's motion, so it may also stretch others.", "The lines are at their harmonic, transverse frequencies. Stability away from Γ wasn't calculated. Intensities are areas, averaged over directions and for a mole of the formula as it's written. A relative one has the largest as 100, and is null where symmetry forbids the line. Brackets give the direction of the field that is absorbed. Only the main shares of the kinetic energy are given.", "The values leave out spin–orbit coupling."], "caution": "Some of these results are doubtful; see the notes after them.", "structure": {"cell": {"a": 5.231, "b": 8.78, "c": 5.247, "beta": 108.02}, "sites": [["Li", "2a", 0, 0, 0], ["Li", "2d", 0, 0.5, 0.5], ["Li", "4g", 0, 0.3443, 0], ["Ta", "4h", 0, 0.15, 0.5], ["O", "4i", 0.2545, 0, 0.765], ["O", "8j", 0.2365, 0.1743, 0.274]], "relaxed_in": "r²SCAN", "starting_structure": "a calculated one from the Alexandria database"}, "values": {"infrared_active_lines": 18, "strongest_line_cm-1": 258, "its_intensity_km_per_mol": 474, "total_intensity_km_per_mol": 4416, "highest_polar_longitudinal_frequency_cm-1": 739, "lines": [{"frequency_cm-1": 104, "symmetry": "Bu (⊥ b)", "relative_intensity": 22, "raman_active": false, "kinetic_energy": "Li 91%", "motion": "stretches Li–O"}, {"frequency_cm-1": 130, "symmetry": "Bg", "relative_intensity": null, "raman_active": true, "kinetic_energy": "Ta 82%"}, {"frequency_cm-1": 152, "symmetry": "Bu (⊥ b)", "relative_intensity": 29, "raman_active": false, "kinetic_energy": "Li 91%", "motion": "stretches Li–O"}, {"frequency_cm-1": 213, "symmetry": "Au (∥ b)", "relative_intensity": 31, "raman_active": false, "kinetic_energy": "Li 89%", "motion": "stretches Li–O"}, {"frequency_cm-1": 217, "symmetry": "Bg", "relative_intensity": null, "raman_active": true, "kinetic_energy": "Ta 47%, Li 39%"}, {"frequency_cm-1": 220, "symmetry": "Bg", "relative_intensity": null, "raman_active": true, "kinetic_energy": "Ta 52%, Li 47%"}, {"frequency_cm-1": 237, "symmetry": "Bu (⊥ b)", "relative_intensity": 80, "raman_active": false, "kinetic_energy": "O 68%, Li 27%", "motion": "stretches Li–O"}, {"frequency_cm-1": 237, "symmetry": "Ag", "relative_intensity": null, "raman_active": true, "kinetic_energy": "O 77%, Ta 19%"}, {"frequency_cm-1": 258, "symmetry": "Bu (⊥ b)", "relative_intensity": 100, "raman_active": false, "kinetic_energy": "Li 60%, O 37%", "motion": "stretches Li–O"}, {"frequency_cm-1": 263, "symmetry": "Au (∥ b)", "relative_intensity": 66, "raman_active": false, "kinetic_energy": "O 49%, Li 37%"}, {"frequency_cm-1": 269, "symmetry": "Ag", "relative_intensity": null, "raman_active": true, "kinetic_energy": "Ta 75%, O 23%"}, {"frequency_cm-1": 273, "symmetry": "Bg", "relative_intensity": null, "raman_active": true, "kinetic_energy": "O 80%", "motion": "stretches Li–O"}, {"frequency_cm-1": 276, "symmetry": "Bu (⊥ b)", "relative_intensity": 66, "raman_active": false, "kinetic_energy": "O 84%"}, {"frequency_cm-1": 300, "symmetry": "Au (∥ b)", "relative_intensity": 66, "raman_active": false, "kinetic_energy": "O 52%, Li 47%", "motion": "stretches Li–O"}, {"frequency_cm-1": 362, "symmetry": "Ag", "relative_intensity": null, "raman_active": true, "kinetic_energy": "O 80%, Li 17%", "motion": "stretches Li–O"}, {"frequency_cm-1": 366, "symmetry": "Au (∥ b)", "relative_intensity": 1, "raman_active": false, "kinetic_energy": "Li 82%", "motion": "stretches Li–O"}, {"frequency_cm-1": 382, "symmetry": "Bu (⊥ b)", "relative_intensity": 26, "raman_active": false, "kinetic_energy": "Li 88%", "motion": "stretches Li–O"}, {"frequency_cm-1": 388, "symmetry": "Bg", "relative_intensity": null, "raman_active": true, "kinetic_energy": "Li 80%, O 17%"}, {"frequency_cm-1": 396, "symmetry": "Bu (⊥ b)", "relative_intensity": 60, "raman_active": false, "kinetic_energy": "O 62%, Li 34%"}, {"frequency_cm-1": 411, "symmetry": "Ag", "relative_intensity": null, "raman_active": true, "kinetic_energy": "Li 76%, O 22%", "motion": "stretches Li–O"}, {"frequency_cm-1": 418, "symmetry": "Au (∥ b)", "relative_intensity": 54, "raman_active": false, "kinetic_energy": "O 70%, Li 29%"}, {"frequency_cm-1": 443, "symmetry": "Bg", "relative_intensity": null, "raman_active": true, "kinetic_energy": "O 98%", "motion": "stretches Ta–O"}, {"frequency_cm-1": 447, "symmetry": "Bu (⊥ b)", "relative_intensity": 52, "raman_active": false, "kinetic_energy": "Li 85%", "motion": "stretches Li–O"}, {"frequency_cm-1": 472, "symmetry": "Bg", "relative_intensity": null, "raman_active": true, "kinetic_energy": "O 91%", "motion": "stretches Ta–O and Li–O"}, {"frequency_cm-1": 484, "symmetry": "Bu (⊥ b)", "relative_intensity": 90, "raman_active": false, "kinetic_energy": "Li 72%, O 26%", "motion": "stretches Li–O"}, {"frequency_cm-1": 487, "symmetry": "Au (∥ b)", "relative_intensity": 1, "raman_active": false, "kinetic_energy": "O 90%", "motion": "stretches Ta–O"}, {"frequency_cm-1": 497, "symmetry": "Ag", "relative_intensity": null, "raman_active": true, "kinetic_energy": "O 100%", "motion": "stretches Ta–O"}, {"frequency_cm-1": 544, "symmetry": "Bu (⊥ b)", "relative_intensity": 92, "raman_active": false, "kinetic_energy": "O 69%, Li 24%", "motion": "stretches Ta–O"}, {"frequency_cm-1": 586, "symmetry": "Bg", "relative_intensity": null, "raman_active": true, "kinetic_energy": "O 90%", "motion": "stretches Ta–O"}, {"frequency_cm-1": 607, "symmetry": "Ag", "relative_intensity": null, "raman_active": true, "kinetic_energy": "O 98%", "motion": "stretches Ta–O"}, {"frequency_cm-1": 614, "symmetry": "Bu (⊥ b)", "relative_intensity": 36, "raman_active": false, "kinetic_energy": "O 81%", "motion": "stretches Ta–O"}, {"frequency_cm-1": 644, "symmetry": "Au (∥ b)", "relative_intensity": 58, "raman_active": false, "kinetic_energy": "O 100%", "motion": "stretches Ta–O"}, {"frequency_cm-1": 692, "symmetry": "Ag", "relative_intensity": null, "raman_active": true, "kinetic_energy": "O 100%", "motion": "stretches Ta–O"}]}, "ground_state": {"method": "r²SCAN", "program": "dft", "energy_above_hull_meV_per_atom": 103, "magnetic_order": "none"}, "notes_on_the_results": {"notes": ["The second strongest line, at 544 cm⁻¹, is 92% as strong as the strongest, so a small error could make them change places.", "The Born charges, as means over directions and each element's atoms, are 1.18 for Li, 3.86 for Ta and −2.08 for O. A line's dipole needn't follow from the mean Born charges, since their principal values run from 0.56 to 1.57 for Li, from 2.82 to 5.46 for Ta and from −3.66 to −1.11 for O.", "The remaining notes are on the crystal's structure and ground state.", "At its size, the gap in r²SCAN is typically 20 to 40% too narrow, by our tests, and can be under half the real one."]}, "run_times": {"this_property": ["r²SCAN DFPT Γ-point phonons, permittivity and Born charges with their ground state (12 atoms, 192 k-points, further k-points of its own for the field's response): 30 s on 16 vCPUs (AMD EPYC).", "r²SCAN DFPT Γ-point phonons with their ground state (12 atoms, 768 k-points): 58 s on 16 vCPUs (AMD EPYC).", "Together these used 23 vCPU-minutes."]}}